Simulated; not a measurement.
{"material": "amorphous B₁O₀.₉₁N₀.₃₉ on 4H-SiC", "family": "amorphous insulators on GaN and silicon carbide", "design": {"channel": "4H-SiC", "host": "B", "guest": null, "share": 0.4, "nitrogen": 0.3}, "what": "one periodic stack of amorphous B₁O₀.₉₁N₀.₃₉ and 4H-SiC(0001), with two interfaces", "formula": "B58C120H24N26O60Si120", "method": "Quenched from the melt with the learned potential PET-MAD, and partly relaxed in r²SCAN with the channel's inner planes held. The barriers use this stack's line-up, HSE06 edges for the channel, and dielectric-dependent PBE0 edges for the vibrating glass. The channel is two mirrored halves, whose backs are capped with hydrogen and face each other across a gap.", "check_against_measurements": {"summary": "Barriers for holes were compared with 18 photoemission values from three groups, mostly of simple oxides on GaN. A change of insulator within one group's values was 0.63 eV off, against 1.03 eV for predicting no change, but among the metal oxides alone it was hardly better than predicting no change. Barriers for electrons failed the same check (1.6 eV off, no better than no change), and oxynitrides, the interface's own dipole and the other properties are unchecked.", "properties": {"barrier for holes": {"bar": "missed, with an error in a change of 0.63 eV, where 0.5 was allowed and predicting no change gives 1.03", "least_change_taken_as_resolved": "0.65 eV"}}, "failed": {"barrier for electrons": "an error in a change of 1.63 eV, against a bar of 0.50 and 1.60 for predicting no change"}}, "known_limit": "Against 12 measured cases on GaN and SiC, ten of this method's conduction edges were within about 0.8 eV, as often high as low. MgO's was about 3 eV too low, and that of an oxide of Al and Ti 1.5 eV too high. So a change in the barrier for electrons between insulators was no better than predicting none.", "caveats": ["By our own rule, a cell is partly crystallised if its cations' strongest Bragg peak is over half a perfect crystal's. Glassy ones have 0.15 to 0.4 of it, and some lie between.", "The hybrid's gaps of these glasses can miss those of real films by about 2 eV either way. Silica's is 9.9 eV against a measured 8.9 (Afanas'ev and Stesmans, 2000), and MgO's barriers on GaN are 2.3 eV for holes and 0.1 for electrons, against a measured 1.2 and 2.8 (Supardan and colleagues, 2019)."], "quench_ps": 13.8, "partly_crystallised": false, "strongest_bragg_peak_of_the_cations": 0.138, "barriers_ev": {"electrons": 4.492, "holes": 0.481}, "r2scan_gap_at_one_k_point_ev": 0.086, "largest_force_left_ev_angstrom": 0.107, "structure_from_learned_potential": {"lattice_angstrom": [[9.228, 5.328, 0.0], [-9.228, 5.328, 0.0], [0.0, 0.0, 46.874]], "sites_fractional": [["Si", 0.9995, 0.506, 0.5828], ["Si", 0.1651, 0.8315, 0.5845], ["Si", 0.9991, 0.0009, 0.5833], ["Si", 0.1524, 0.3302, 0.582], ["Si", 0.3321, 0.6644, 0.5834], ["Si", 0.3258, 0.1653, 0.5846], ["Si", 0.4955, 0.5033, 0.584], ["Si", 0.6619, 0.8377, 0.5843], ["Si", 0.4985, 0.9971, 0.5832], ["Si", 0.6661, 0.3346, 0.5836], ["Si", 0.835, 0.6794, 0.5847], ["Si", 0.8261, 0.1718, 0.5845], ["C", 0.1682, 0.6688, 0.5707], ["C", 0.3315, 0.0008, 0.5724], ["C", 0.1626, 0.1689, 0.5707], ["C", 0.3255, 0.4952, 0.5708], ["C", 0.4958, 0.8309, 0.57], ["C", 0.4966, 0.3343, 0.5731], ["C", 0.6639, 0.6702, 0.5721], ["C", 0.8314, 0.0041, 0.5724], ["C", 0.6619, 0.1665, 0.5703], ["C", 0.8312, 0.5067, 0.5722], ["C", 0.0019, 0.8364, 0.5701], ["C", 0.992, 0.3348, 0.5701], ["Si", 0.1672, 0.6674, 0.5304], ["Si", 0.3329, 0.0, 0.531], ["Si", 0.166, 0.1671, 0.5303], ["Si", 0.3317, 0.4988, 0.5303], ["Si", 0.4992, 0.8327, 0.5302], ["Si", 0.4993, 0.3333, 0.5312], ["Si", 0.6664, 0.6675, 0.531], ["Si", 0.8328, 0.0008, 0.5311], ["Si", 0.6661, 0.1664, 0.5303], ["Si", 0.833, 0.5017, 0.531], ["Si", 0.0004, 0.8335, 0.5304], ["Si", 0.9986, 0.3333, 0.53], ["C", 0.1667, 0.5, 0.5176], ["C", 0.3333, 0.8333, 0.5176], ["C", 0.1667, 1.0, 0.5176], ["C", 0.3333, 0.3333, 0.5176], ["C", 0.5, 0.6667, 0.5176], ["C", 0.5, 0.1667, 0.5176], ["C", 0.6667, 0.5, 0.5176], ["C", 0.8333, 0.8333, 0.5176], ["C", 0.6667, 1.0, 0.5176], ["C", 0.8333, 0.3333, 0.5176], ["C", 0.0, 0.6667, 0.5176], ["C", 0.0, 0.1667, 0.5176], ["Si", 0.1667, 0.5, 0.4772], ["Si", 0.3333, 0.8333, 0.4772], ["Si", 0.1667, 1.0, 0.4772], ["Si", 0.3333, 0.3333, 0.4772], ["Si", 0.5, 0.6667, 0.4772], ["Si", 0.5, 0.1667, 0.4772], ["Si", 0.6667, 0.5, 0.4772], ["Si", 0.8333, 0.8333, 0.4772], ["Si", 0.6667, 1.0, 0.4772], ["Si", 0.8333, 0.3333, 0.4772], ["Si", 0.0, 0.6667, 0.4772], ["Si", 0.0, 0.1667, 0.4772], ["C", 0.1667, 0.6667, 0.4637], ["C", 0.3333, 0.0, 0.4637], ["C", 0.1667, 0.1667, 0.4637], ["C", 0.3333, 0.5, 0.4637], ["C", 0.5, 0.8333, 0.4637], ["C", 0.5, 0.3333, 0.4637], ["C", 0.6667, 0.6667, 0.4637], ["C", 0.8333, 0.0, 0.4637], ["C", 0.6667, 0.1667, 0.4637], ["C", 0.8333, 0.5, 0.4637], ["C", 0.0, 0.8333, 0.4637], ["C", 0.0, 0.3333, 0.4637], ["Si", 0.1667, 0.6667, 0.4235], ["Si", 0.3333, 0.0, 0.4235], ["Si", 0.1667, 0.1667, 0.4235], ["Si", 0.3333, 0.5, 0.4235], ["Si", 0.5, 0.8333, 0.4235], ["Si", 0.5, 0.3333, 0.4235], ["Si", 0.6667, 0.6667, 0.4235], ["Si", 0.8333, 0.0, 0.4235], ["Si", 0.6667, 0.1667, 0.4235], ["Si", 0.8333, 0.5, 0.4235], ["Si", 0.0, 0.8333, 0.4235], ["Si", 0.0, 0.3333, 0.4235], ["C", 1.0, 0.5, 0.4102], ["C", 0.1667, 0.8333, 0.4102], ["C", 0.0, 0.0, 0.4102], ["C", 0.1667, 0.3333, 0.4102], ["C", 0.3333, 0.6667, 0.4102], ["C", 0.3333, 0.1667, 0.4102], ["C", 0.5, 0.5, 0.4102], ["C", 0.6667, 0.8333, 0.4102], ["C", 0.5, 1.0, 0.4102], ["C", 0.6667, 0.3333, 0.4102], ["C", 0.8333, 0.6667, 0.4102], ["C", 0.8333, 0.1667, 0.4102], ["Si", 1.0, 0.5, 0.3698], ["Si", 0.1667, 0.8333, 0.3698], ["Si", 0.0, 0.0, 0.3698], ["Si", 0.1667, 0.3333, 0.3698], ["Si", 0.3333, 0.6667, 0.3698], ["Si", 0.3333, 0.1667, 0.3698], ["Si", 0.5, 0.5, 0.3698], ["Si", 0.6667, 0.8333, 0.3698], ["Si", 0.5, 1.0, 0.3698], ["Si", 0.6667, 0.3333, 0.3698], ["Si", 0.8333, 0.6667, 0.3698], ["Si", 0.8333, 0.1667, 0.3698], ["C", 0.1667, 0.6667, 0.3563], ["C", 0.3333, 0.0, 0.3563], ["C", 0.1667, 0.1667, 0.3563], ["C", 0.3333, 0.5, 0.3563], ["C", 0.5, 0.8333, 0.3563], ["C", 0.5, 0.3333, 0.3563], ["C", 0.6667, 0.6667, 0.3563], ["C", 0.8333, 0.0, 0.3563], ["C", 0.6667, 0.1667, 0.3563], ["C", 0.8333, 0.5, 0.3563], ["C", 0.0, 0.8333, 0.3563], ["C", 0.0, 0.3333, 0.3563], ["H", 0.1667, 0.6667, 0.3335], ["H", 0.3333, 0.0, 0.3335], ["H", 0.1667, 0.1667, 0.3335], ["H", 0.3333, 0.5, 0.3335], ["H", 0.5, 0.8333, 0.3335], ["H", 0.5, 0.3333, 0.3335], ["H", 0.6667, 0.6667, 0.3335], ["H", 0.8333, 0.0, 0.3335], ["H", 0.6667, 0.1667, 0.3335], ["H", 0.8333, 0.5, 0.3335], ["H", 0.0, 0.8333, 0.3335], ["H", 0.0, 0.3333, 0.3335], ["Si", 0.0066, 0.4937, 0.0006], ["Si", 0.1702, 0.8337, 0.0016], ["Si", 0.9973, 0.9953, 0.9989], ["Si", 0.166, 0.3314, 0.0015], ["Si", 0.3313, 0.6739, 0.9987], ["Si", 0.3304, 0.174, 0.0029], ["Si", 0.5031, 0.5075, 0.0001], ["Si", 0.6693, 0.8393, 0.0005], ["Si", 0.5018, 0.0134, 0.9989], ["Si", 0.6687, 0.3334, 0.001], ["Si", 0.8245, 0.6551, 0.9976], ["Si", 0.8342, 0.1635, 0.0012], ["C", 0.1661, 0.6654, 0.0142], ["C", 0.3341, 0.0061, 0.0136], ["C", 0.1609, 0.1637, 0.0144], ["C", 0.3338, 0.5047, 0.0122], ["C", 0.4999, 0.8401, 0.011], ["C", 0.5025, 0.3388, 0.0137], ["C", 0.6685, 0.671, 0.0132], ["C", 0.8356, 0.9993, 0.0147], ["C", 0.6693, 0.1683, 0.0137], ["C", 0.8383, 0.4985, 0.0123], ["C", 0.9968, 0.8277, 0.0109], ["C", 0.9999, 0.3287, 0.0144], ["Si", 0.1664, 0.6659, 0.0541], ["Si", 0.3338, 0.0012, 0.054], ["Si", 0.1646, 0.1656, 0.0543], ["Si", 0.3336, 0.5015, 0.0534], ["Si", 0.4998, 0.8347, 0.0531], ["Si", 0.5007, 0.3348, 0.0541], ["Si", 0.6675, 0.6678, 0.0536], ["Si", 0.8342, 0.9998, 0.0543], ["Si", 0.667, 0.1666, 0.054], ["Si", 0.8347, 0.5003, 0.0534], ["Si", 0.9985, 0.832, 0.0529], ["Si", 0.9997, 0.3322, 0.0544], ["C", 0.1667, 0.5, 0.067], ["C", 0.3333, 0.8333, 0.067], ["C", 0.1667, 1.0, 0.067], ["C", 0.3333, 0.3333, 0.067], ["C", 0.5, 0.6667, 0.067], ["C", 0.5, 0.1667, 0.067], ["C", 0.6667, 0.5, 0.067], ["C", 0.8333, 0.8333, 0.067], ["C", 0.6667, 1.0, 0.067], ["C", 0.8333, 0.3333, 0.067], ["C", 0.0, 0.6667, 0.067], ["C", 0.0, 0.1667, 0.067], ["Si", 0.1667, 0.5, 0.1074], ["Si", 0.3333, 0.8333, 0.1074], ["Si", 0.1667, 1.0, 0.1074], ["Si", 0.3333, 0.3333, 0.1074], ["Si", 0.5, 0.6667, 0.1074], ["Si", 0.5, 0.1667, 0.1074], ["Si", 0.6667, 0.5, 0.1074], ["Si", 0.8333, 0.8333, 0.1074], ["Si", 0.6667, 1.0, 0.1074], ["Si", 0.8333, 0.3333, 0.1074], ["Si", 0.0, 0.6667, 0.1074], ["Si", 0.0, 0.1667, 0.1074], ["C", 0.1667, 0.6667, 0.1209], ["C", 0.3333, 0.0, 0.1209], ["C", 0.1667, 0.1667, 0.1209], ["C", 0.3333, 0.5, 0.1209], ["C", 0.5, 0.8333, 0.1209], ["C", 0.5, 0.3333, 0.1209], ["C", 0.6667, 0.6667, 0.1209], ["C", 0.8333, 0.0, 0.1209], ["C", 0.6667, 0.1667, 0.1209], ["C", 0.8333, 0.5, 0.1209], ["C", 0.0, 0.8333, 0.1209], ["C", 0.0, 0.3333, 0.1209], ["Si", 0.1667, 0.6667, 0.1612], ["Si", 0.3333, 0.0, 0.1612], ["Si", 0.1667, 0.1667, 0.1612], ["Si", 0.3333, 0.5, 0.1612], ["Si", 0.5, 0.8333, 0.1612], ["Si", 0.5, 0.3333, 0.1612], ["Si", 0.6667, 0.6667, 0.1612], ["Si", 0.8333, 0.0, 0.1612], ["Si", 0.6667, 0.1667, 0.1612], ["Si", 0.8333, 0.5, 0.1612], ["Si", 0.0, 0.8333, 0.1612], ["Si", 0.0, 0.3333, 0.1612], ["C", 1.0, 0.5, 0.1745], ["C", 0.1667, 0.8333, 0.1745], ["C", 0.0, 0.0, 0.1745], ["C", 0.1667, 0.3333, 0.1745], ["C", 0.3333, 0.6667, 0.1745], ["C", 0.3333, 0.1667, 0.1745], ["C", 0.5, 0.5, 0.1745], ["C", 0.6667, 0.8333, 0.1745], ["C", 0.5, 1.0, 0.1745], ["C", 0.6667, 0.3333, 0.1745], ["C", 0.8333, 0.6667, 0.1745], ["C", 0.8333, 0.1667, 0.1745], ["Si", 1.0, 0.5, 0.2149], ["Si", 0.1667, 0.8333, 0.2149], ["Si", 0.0, 0.0, 0.2149], ["Si", 0.1667, 0.3333, 0.2149], ["Si", 0.3333, 0.6667, 0.2149], ["Si", 0.3333, 0.1667, 0.2149], ["Si", 0.5, 0.5, 0.2149], ["Si", 0.6667, 0.8333, 0.2149], ["Si", 0.5, 1.0, 0.2149], ["Si", 0.6667, 0.3333, 0.2149], ["Si", 0.8333, 0.6667, 0.2149], ["Si", 0.8333, 0.1667, 0.2149], ["C", 0.1667, 0.6667, 0.2283], ["C", 0.3333, 0.0, 0.2283], ["C", 0.1667, 0.1667, 0.2283], ["C", 0.3333, 0.5, 0.2283], ["C", 0.5, 0.8333, 0.2283], ["C", 0.5, 0.3333, 0.2283], ["C", 0.6667, 0.6667, 0.2283], ["C", 0.8333, 0.0, 0.2283], ["C", 0.6667, 0.1667, 0.2283], ["C", 0.8333, 0.5, 0.2283], ["C", 0.0, 0.8333, 0.2283], ["C", 0.0, 0.3333, 0.2283], ["H", 0.1667, 0.6667, 0.2511], ["H", 0.3333, 0.0, 0.2511], ["H", 0.1667, 0.1667, 0.2511], ["H", 0.3333, 0.5, 0.2511], ["H", 0.5, 0.8333, 0.2511], ["H", 0.5, 0.3333, 0.2511], ["H", 0.6667, 0.6667, 0.2511], ["H", 0.8333, 0.0, 0.2511], ["H", 0.6667, 0.1667, 0.2511], ["H", 0.8333, 0.5, 0.2511], ["H", 0.0, 0.8333, 0.2511], ["H", 0.0, 0.3333, 0.2511], ["B", 0.8317, 0.0028, 0.962], ["O", 0.6438, 0.4377, 0.6733], ["O", 0.0982, 0.3081, 0.6204], ["B", 0.8886, 0.5996, 0.7751], ["O", 0.6148, 0.9602, 0.6607], ["N", 0.2031, 0.283, 0.8774], ["O", 0.6149, 0.2905, 0.844], ["B", 0.5757, 0.0549, 0.6729], ["B", 0.4077, 0.4179, 0.8168], ["B", 0.1445, 0.5466, 0.8336], ["O", 0.4604, 0.0612, 0.8613], ["B", 0.8286, 0.6614, 0.8207], ["O", 0.0293, 0.8435, 0.656], ["B", 0.93, 0.7657, 0.8705], ["N", 0.9752, 0.4891, 0.7046], ["N", 0.4966, 0.543, 0.8014], ["O", 0.6339, 0.6459, 0.9231], ["B", 0.6563, 0.8928, 0.8701], ["B", 0.0685, 0.5381, 0.7838], ["B", 0.9585, 0.2867, 0.6348], ["B", 0.1303, 0.881, 0.7186], ["O", 0.482, 0.1957, 0.9266], ["O", 0.0417, 0.0864, 0.9129], ["N", 0.2758, 0.9958, 0.7235], ["B", 0.839, 0.4767, 0.8976], ["B", 0.2628, 0.1729, 0.788], ["N", 0.686, 0.166, 0.7882], ["O", 0.2169, 0.063, 0.7702], ["O", 0.2745, 0.273, 0.7209], ["O", 0.2983, 0.8087, 0.862], ["O", 0.2903, 0.1536, 0.6195], ["B", 0.0981, 0.7717, 0.6457], ["B", 0.3994, 0.2994, 0.7061], ["B", 0.9539, 0.3586, 0.6901], ["B", 0.0495, 0.6305, 0.6913], ["B", 0.6001, 0.1779, 0.8606], ["O", 0.9653, 0.2557, 0.8737], ["O", 0.4417, 0.3064, 0.8864], ["N", 0.9934, 0.3808, 0.6593], ["B", 0.972, 0.5153, 0.7356], ["N", 0.467, 0.1339, 0.758], ["O", 0.8557, 0.7284, 0.6189], ["N", 0.9011, 0.2175, 0.701], ["B", 0.1034, 0.8036, 0.9108], ["B", 0.9578, 0.8546, 0.6323], ["N", 0.3112, 0.2829, 0.8037], ["B", 0.8917, 0.8926, 0.731], ["B", 0.3281, 0.4225, 0.7156], ["B", 0.7401, 0.4615, 0.9491], ["O", 0.3116, 0.6921, 0.9635], ["O", 0.6201, 0.7625, 0.8829], ["O", 0.0111, 0.5125, 0.6171], ["N", 0.1835, 0.573, 0.8034], ["B", 0.1603, 0.2024, 0.9029], ["B", 0.3545, 0.3413, 0.8691], ["B", 0.7007, 0.7241, 0.8988], ["B", 0.3213, 0.0657, 0.7512], ["O", 0.7527, 0.4534, 0.9205], ["B", 0.2302, 0.7487, 0.9516], ["N", 0.0696, 0.7879, 0.8804], ["N", 0.8315, 0.9417, 0.7058], ["O", 0.1973, 0.8349, 0.9675], ["N", 0.822, 0.2048, 0.6221], ["N", 0.6623, 0.3246, 0.964], ["N", 0.4628, 0.4527, 0.7013], ["B", 0.0299, 0.9861, 0.9342], ["B", 0.0968, 0.5634, 0.9156], ["B", 0.2572, 0.2692, 0.9537], ["O", 0.9024, 0.7608, 0.8415], ["N", 0.1752, 0.3338, 0.9638], ["O", 0.6511, 0.8562, 0.6192], ["O", 0.8348, 0.1332, 0.966], ["N", 0.6779, 0.6808, 0.6833], ["B", 0.3255, 0.6425, 0.7908], ["N", 0.8494, 0.6948, 0.7892], ["B", 0.7424, 0.8103, 0.6921], ["N", 0.4564, 0.2131, 0.6955], ["O", 0.974, 0.4966, 0.9002], ["B", 0.5739, 0.1518, 0.7737], ["B", 0.5827, 0.2909, 0.6771], ["O", 0.0339, 0.4688, 0.9662], ["B", 0.5945, 0.9316, 0.6325], ["O", 0.8353, 0.1654, 0.8306], ["N", 0.7747, 0.6039, 0.9617], ["O", 0.7298, 0.5209, 0.8257], ["B", 0.401, 0.0642, 0.7045], ["B", 0.3776, 0.5477, 0.6303], ["B", 0.4356, 0.9227, 0.8606], ["O", 0.1618, 0.4435, 0.8469], ["O", 0.2499, 0.4888, 0.7197], ["O", 0.4202, 0.4226, 0.8467], ["O", 0.1653, 0.1938, 0.6558], ["O", 0.5032, 0.0578, 0.9644], ["O", 0.8835, 0.5659, 0.7462], ["O", 0.6939, 0.7974, 0.7978], ["B", 0.5497, 0.6912, 0.802], ["B", 0.4149, 0.2547, 0.9128], ["O", 0.7146, 0.1831, 0.874], ["B", 0.758, 0.1629, 0.81], ["O", 0.2842, 0.2565, 0.924], ["O", 0.6724, 0.3225, 0.6184], ["O", 0.8059, 0.8445, 0.7537], ["O", 0.5164, 0.9848, 0.6179], ["B", 0.7846, 0.7781, 0.7802], ["N", 0.1639, 0.7156, 0.9232], ["B", 0.0336, 0.5181, 0.6458], ["O", 0.7913, 0.0067, 0.8713], ["O", 0.5152, 0.5313, 0.9648], ["O", 0.2954, 0.4573, 0.6525], ["O", 0.1529, 0.4749, 0.9241], ["O", 0.7006, 0.8736, 0.9654], ["N", 0.0813, 0.5158, 0.7536], ["O", 0.838, 0.7573, 0.8919], ["O", 0.1644, 0.8139, 0.6194], ["O", 0.3367, 0.6199, 0.7618], ["B", 0.1521, 0.7417, 0.8624], ["O", 0.5452, 0.8961, 0.8563], ["O", 0.3406, 0.6428, 0.6187], ["O", 0.4496, 0.7397, 0.8042], ["B", 0.6447, 0.6049, 0.9496], ["O", 0.0818, 0.6175, 0.8467], ["O", 0.3163, 0.2025, 0.9685], ["O", 0.4684, 0.9947, 0.6928], ["O", 0.0793, 0.895, 0.928], ["B", 0.1212, 0.4254, 0.9512], ["B", 0.1021, 0.3266, 0.8652], ["B", 0.8248, 0.1517, 0.864], ["N", 0.0202, 0.9977, 0.6202], ["O", 0.7923, 0.4909, 0.8717], ["B", 0.7116, 0.4323, 0.8479], ["B", 0.7099, 0.2422, 0.6352], ["B", 0.8661, 0.0849, 0.7028], ["B", 0.1588, 0.1074, 0.6325], ["B", 0.2224, 0.539, 0.7448], ["O", 0.1037, 0.7528, 0.7072], ["N", 0.9659, 0.9931, 0.9613], ["O", 0.4771, 0.5168, 0.6189], ["N", 0.0811, 0.648, 0.661], ["B", 0.1911, 0.3236, 0.6459], ["N", 0.6397, 0.2038, 0.663], ["B", 0.5962, 0.5284, 0.6858], ["O", 0.946, 0.5372, 0.7928], ["O", 0.0171, 0.8971, 0.727], ["B", 0.5496, 0.1899, 0.9515]]}, "structure_after_r2scan": {"lattice_angstrom": [[9.228, 5.328, 0.0], [-9.228, 5.328, 0.0], [0.0, 0.0, 46.874]], "sites_fractional": [["Si", 0.0022, 0.5035, 0.5829], ["Si", 0.1687, 0.8308, 0.5846], ["Si", 0.0028, 0.0008, 0.5849], ["Si", 0.1533, 0.3279, 0.5812], ["Si", 0.3337, 0.6617, 0.5839], ["Si", 0.3263, 0.1681, 0.5861], ["Si", 0.4977, 0.5026, 0.5845], ["Si", 0.6644, 0.836, 0.5845], ["Si", 0.5019, 0.9969, 0.5844], ["Si", 0.6677, 0.3329, 0.5847], ["Si", 0.838, 0.6792, 0.5853], ["Si", 0.8306, 0.1729, 0.5843], ["C", 0.1699, 0.6672, 0.5707], ["C", 0.3346, 0.0026, 0.5735], ["C", 0.164, 0.1666, 0.5703], ["C", 0.3279, 0.4942, 0.5704], ["C", 0.4971, 0.8303, 0.5704], ["C", 0.4988, 0.3339, 0.5734], ["C", 0.6666, 0.6693, 0.572], ["C", 0.8345, 0.0034, 0.5726], ["C", 0.6637, 0.1659, 0.5705], ["C", 0.8334, 0.5056, 0.5728], ["C", 0.0047, 0.8363, 0.5705], ["C", 0.9937, 0.3355, 0.5688], ["Si", 0.1675, 0.6667, 0.5306], ["Si", 0.3336, 0.0007, 0.5316], ["Si", 0.1661, 0.166, 0.5304], ["Si", 0.3322, 0.4988, 0.5304], ["Si", 0.4992, 0.8325, 0.5306], ["Si", 0.4994, 0.333, 0.5316], ["Si", 0.6668, 0.6672, 0.5312], ["Si", 0.8338, 0.0009, 0.5314], ["Si", 0.6663, 0.1662, 0.5306], ["Si", 0.8333, 0.5014, 0.5314], ["Si", 0.001, 0.8338, 0.5307], ["Si", 0.9984, 0.3335, 0.5297], ["C", 0.1667, 0.5, 0.5176], ["C", 0.3333, 0.8333, 0.5176], ["C", 0.1667, 1.0, 0.5176], ["C", 0.3333, 0.3333, 0.5176], ["C", 0.5, 0.6667, 0.5176], ["C", 0.5, 0.1667, 0.5176], ["C", 0.6667, 0.5, 0.5176], ["C", 0.8333, 0.8333, 0.5176], ["C", 0.6667, 1.0, 0.5176], ["C", 0.8333, 0.3333, 0.5176], ["C", 0.0, 0.6667, 0.5176], ["C", 0.0, 0.1667, 0.5176], ["Si", 0.1667, 0.5, 0.4772], ["Si", 0.3333, 0.8333, 0.4772], ["Si", 0.1667, 1.0, 0.4772], ["Si", 0.3333, 0.3333, 0.4772], ["Si", 0.5, 0.6667, 0.4772], ["Si", 0.5, 0.1667, 0.4772], ["Si", 0.6667, 0.5, 0.4772], ["Si", 0.8333, 0.8333, 0.4772], ["Si", 0.6667, 1.0, 0.4772], ["Si", 0.8333, 0.3333, 0.4772], ["Si", 0.0, 0.6667, 0.4772], ["Si", 0.0, 0.1667, 0.4772], ["C", 0.1667, 0.6667, 0.4637], ["C", 0.3333, 0.0, 0.4637], ["C", 0.1667, 0.1667, 0.4637], ["C", 0.3333, 0.5, 0.4637], ["C", 0.5, 0.8333, 0.4637], ["C", 0.5, 0.3333, 0.4637], ["C", 0.6667, 0.6667, 0.4637], ["C", 0.8333, 0.0, 0.4637], ["C", 0.6667, 0.1667, 0.4637], ["C", 0.8333, 0.5, 0.4637], ["C", 0.0, 0.8333, 0.4637], ["C", 0.0, 0.3333, 0.4637], ["Si", 0.1667, 0.6667, 0.4235], ["Si", 0.3333, 0.0, 0.4235], ["Si", 0.1667, 0.1667, 0.4235], ["Si", 0.3333, 0.5, 0.4235], ["Si", 0.5, 0.8333, 0.4235], ["Si", 0.5, 0.3333, 0.4235], ["Si", 0.6667, 0.6667, 0.4235], ["Si", 0.8333, 0.0, 0.4235], ["Si", 0.6667, 0.1667, 0.4235], ["Si", 0.8333, 0.5, 0.4235], ["Si", 0.0, 0.8333, 0.4235], ["Si", 0.0, 0.3333, 0.4235], ["C", 1.0, 0.5, 0.4102], ["C", 0.1667, 0.8333, 0.4102], ["C", 0.0, 0.0, 0.4102], ["C", 0.1667, 0.3333, 0.4102], ["C", 0.3333, 0.6667, 0.4102], ["C", 0.3333, 0.1667, 0.4102], ["C", 0.5, 0.5, 0.4102], ["C", 0.6667, 0.8333, 0.4102], ["C", 0.5, 1.0, 0.4102], ["C", 0.6667, 0.3333, 0.4102], ["C", 0.8333, 0.6667, 0.4102], ["C", 0.8333, 0.1667, 0.4102], ["Si", 1.0, 0.5, 0.3698], ["Si", 0.1667, 0.8333, 0.3698], ["Si", 0.0, 0.0, 0.3698], ["Si", 0.1667, 0.3333, 0.3698], ["Si", 0.3333, 0.6667, 0.3698], ["Si", 0.3333, 0.1667, 0.3698], ["Si", 0.5, 0.5, 0.3698], ["Si", 0.6667, 0.8333, 0.3698], ["Si", 0.5, 1.0, 0.3698], ["Si", 0.6667, 0.3333, 0.3698], ["Si", 0.8333, 0.6667, 0.3698], ["Si", 0.8333, 0.1667, 0.3698], ["C", 0.1667, 0.6667, 0.3563], ["C", 0.3333, 0.0, 0.3563], ["C", 0.1667, 0.1667, 0.3563], ["C", 0.3333, 0.5, 0.3563], ["C", 0.5, 0.8333, 0.3563], ["C", 0.5, 0.3333, 0.3563], ["C", 0.6667, 0.6667, 0.3563], ["C", 0.8333, 0.0, 0.3563], ["C", 0.6667, 0.1667, 0.3563], ["C", 0.8333, 0.5, 0.3563], ["C", 0.0, 0.8333, 0.3563], ["C", 0.0, 0.3333, 0.3563], ["H", 0.1667, 0.6667, 0.3335], ["H", 0.3333, 0.0, 0.3335], ["H", 0.1667, 0.1667, 0.3335], ["H", 0.3333, 0.5, 0.3335], ["H", 0.5, 0.8333, 0.3335], ["H", 0.5, 0.3333, 0.3335], ["H", 0.6667, 0.6667, 0.3335], ["H", 0.8333, 0.0, 0.3335], ["H", 0.6667, 0.1667, 0.3335], ["H", 0.8333, 0.5, 0.3335], ["H", 0.0, 0.8333, 0.3335], ["H", 0.0, 0.3333, 0.3335], ["Si", 0.0072, 0.4909, 0.0004], ["Si", 0.1703, 0.8319, 0.0012], ["Si", 0.9974, 0.993, 0.9985], ["Si", 0.1667, 0.3286, 0.0014], ["Si", 0.3309, 0.6716, 0.9986], ["Si", 0.3308, 0.1708, 0.0029], ["Si", 0.5023, 0.5047, 0.0003], ["Si", 0.6691, 0.8367, 0.0003], ["Si", 0.5022, 0.0105, 0.9991], ["Si", 0.669, 0.3312, 0.0009], ["Si", 0.8238, 0.6527, 0.9976], ["Si", 0.8339, 0.1611, 0.0011], ["C", 0.1658, 0.6637, 0.0142], ["C", 0.3339, 0.0034, 0.0138], ["C", 0.1613, 0.1611, 0.0146], ["C", 0.3334, 0.5028, 0.0125], ["C", 0.5, 0.8376, 0.0112], ["C", 0.5026, 0.3365, 0.0138], ["C", 0.668, 0.6691, 0.0134], ["C", 0.8353, 0.9971, 0.0148], ["C", 0.6696, 0.1663, 0.014], ["C", 0.8391, 0.4966, 0.0125], ["C", 0.9973, 0.8262, 0.0109], ["C", 0.9999, 0.3259, 0.0146], ["Si", 0.1661, 0.6656, 0.0539], ["Si", 0.3337, 0.0007, 0.0539], ["Si", 0.1643, 0.1649, 0.0542], ["Si", 0.3335, 0.5012, 0.0533], ["Si", 0.4998, 0.8342, 0.0529], ["Si", 0.5007, 0.3343, 0.0539], ["Si", 0.6674, 0.6676, 0.0535], ["Si", 0.8343, 0.9995, 0.0542], ["Si", 0.6672, 0.1664, 0.0539], ["Si", 0.8351, 0.4999, 0.0532], ["Si", 0.9987, 0.8317, 0.0527], ["Si", 0.9996, 0.3316, 0.0542], ["C", 0.1667, 0.5, 0.067], ["C", 0.3333, 0.8333, 0.067], ["C", 0.1667, 1.0, 0.067], ["C", 0.3333, 0.3333, 0.067], ["C", 0.5, 0.6667, 0.067], ["C", 0.5, 0.1667, 0.067], ["C", 0.6667, 0.5, 0.067], ["C", 0.8333, 0.8333, 0.067], ["C", 0.6667, 1.0, 0.067], ["C", 0.8333, 0.3333, 0.067], ["C", 0.0, 0.6667, 0.067], ["C", 0.0, 0.1667, 0.067], ["Si", 0.1667, 0.5, 0.1074], ["Si", 0.3333, 0.8333, 0.1074], ["Si", 0.1667, 1.0, 0.1074], ["Si", 0.3333, 0.3333, 0.1074], ["Si", 0.5, 0.6667, 0.1074], ["Si", 0.5, 0.1667, 0.1074], ["Si", 0.6667, 0.5, 0.1074], ["Si", 0.8333, 0.8333, 0.1074], ["Si", 0.6667, 1.0, 0.1074], ["Si", 0.8333, 0.3333, 0.1074], ["Si", 0.0, 0.6667, 0.1074], ["Si", 0.0, 0.1667, 0.1074], ["C", 0.1667, 0.6667, 0.1209], ["C", 0.3333, 0.0, 0.1209], ["C", 0.1667, 0.1667, 0.1209], ["C", 0.3333, 0.5, 0.1209], ["C", 0.5, 0.8333, 0.1209], ["C", 0.5, 0.3333, 0.1209], ["C", 0.6667, 0.6667, 0.1209], ["C", 0.8333, 0.0, 0.1209], ["C", 0.6667, 0.1667, 0.1209], ["C", 0.8333, 0.5, 0.1209], ["C", 0.0, 0.8333, 0.1209], ["C", 0.0, 0.3333, 0.1209], ["Si", 0.1667, 0.6667, 0.1612], ["Si", 0.3333, 0.0, 0.1612], ["Si", 0.1667, 0.1667, 0.1612], ["Si", 0.3333, 0.5, 0.1612], ["Si", 0.5, 0.8333, 0.1612], ["Si", 0.5, 0.3333, 0.1612], ["Si", 0.6667, 0.6667, 0.1612], ["Si", 0.8333, 0.0, 0.1612], ["Si", 0.6667, 0.1667, 0.1612], ["Si", 0.8333, 0.5, 0.1612], ["Si", 0.0, 0.8333, 0.1612], ["Si", 0.0, 0.3333, 0.1612], ["C", 1.0, 0.5, 0.1745], ["C", 0.1667, 0.8333, 0.1745], ["C", 0.0, 0.0, 0.1745], ["C", 0.1667, 0.3333, 0.1745], ["C", 0.3333, 0.6667, 0.1745], ["C", 0.3333, 0.1667, 0.1745], ["C", 0.5, 0.5, 0.1745], ["C", 0.6667, 0.8333, 0.1745], ["C", 0.5, 1.0, 0.1745], ["C", 0.6667, 0.3333, 0.1745], ["C", 0.8333, 0.6667, 0.1745], ["C", 0.8333, 0.1667, 0.1745], ["Si", 1.0, 0.5, 0.2149], ["Si", 0.1667, 0.8333, 0.2149], ["Si", 0.0, 0.0, 0.2149], ["Si", 0.1667, 0.3333, 0.2149], ["Si", 0.3333, 0.6667, 0.2149], ["Si", 0.3333, 0.1667, 0.2149], ["Si", 0.5, 0.5, 0.2149], ["Si", 0.6667, 0.8333, 0.2149], ["Si", 0.5, 1.0, 0.2149], ["Si", 0.6667, 0.3333, 0.2149], ["Si", 0.8333, 0.6667, 0.2149], ["Si", 0.8333, 0.1667, 0.2149], ["C", 0.1667, 0.6667, 0.2283], ["C", 0.3333, 0.0, 0.2283], ["C", 0.1667, 0.1667, 0.2283], ["C", 0.3333, 0.5, 0.2283], ["C", 0.5, 0.8333, 0.2283], ["C", 0.5, 0.3333, 0.2283], ["C", 0.6667, 0.6667, 0.2283], ["C", 0.8333, 0.0, 0.2283], ["C", 0.6667, 0.1667, 0.2283], ["C", 0.8333, 0.5, 0.2283], ["C", 0.0, 0.8333, 0.2283], ["C", 0.0, 0.3333, 0.2283], ["H", 0.1667, 0.6667, 0.2511], ["H", 0.3333, 0.0, 0.2511], ["H", 0.1667, 0.1667, 0.2511], ["H", 0.3333, 0.5, 0.2511], ["H", 0.5, 0.8333, 0.2511], ["H", 0.5, 0.3333, 0.2511], ["H", 0.6667, 0.6667, 0.2511], ["H", 0.8333, 0.0, 0.2511], ["H", 0.6667, 0.1667, 0.2511], ["H", 0.8333, 0.5, 0.2511], ["H", 0.0, 0.8333, 0.2511], ["H", 0.0, 0.3333, 0.2511], ["B", 0.8314, 0.9996, 0.9616], ["O", 0.6814, 0.4446, 0.6741], ["O", 0.099, 0.2986, 0.6154], ["B", 0.911, 0.5873, 0.7736], ["O", 0.6413, 0.9659, 0.6604], ["N", 0.2114, 0.2775, 0.8773], ["O", 0.6189, 0.2543, 0.8441], ["B", 0.6082, 0.0618, 0.6739], ["B", 0.435, 0.4169, 0.8176], ["B", 0.158, 0.541, 0.8328], ["O", 0.4608, 0.0405, 0.8681], ["B", 0.8323, 0.6255, 0.819], ["O", 0.0378, 0.8295, 0.6559], ["B", 0.9206, 0.7385, 0.8693], ["N", 0.0135, 0.4884, 0.7034], ["N", 0.5406, 0.5361, 0.8032], ["O", 0.6255, 0.6191, 0.9222], ["B", 0.6539, 0.8707, 0.8686], ["B", 0.0998, 0.5372, 0.7826], ["B", 0.9789, 0.2817, 0.6316], ["B", 0.1717, 0.8769, 0.7192], ["O", 0.4869, 0.1913, 0.9271], ["O", 0.0494, 0.0799, 0.913], ["N", 0.3106, 0.0004, 0.7244], ["B", 0.8494, 0.4608, 0.8968], ["B", 0.2893, 0.1772, 0.7886], ["N", 0.731, 0.1787, 0.7821], ["O", 0.244, 0.0675, 0.7704], ["O", 0.3137, 0.286, 0.7221], ["O", 0.2978, 0.788, 0.8694], ["O", 0.2916, 0.1729, 0.6207], ["B", 0.1112, 0.7646, 0.6453], ["B", 0.4378, 0.31, 0.7072], ["B", 0.9911, 0.3566, 0.6905], ["B", 0.0914, 0.631, 0.6906], ["B", 0.6023, 0.1498, 0.8632], ["O", 0.9684, 0.2276, 0.8718], ["O", 0.4472, 0.2972, 0.8864], ["N", 0.0473, 0.3752, 0.6579], ["B", 0.0072, 0.5145, 0.7346], ["N", 0.4979, 0.1555, 0.7583], ["O", 0.8627, 0.731, 0.6191], ["N", 0.9392, 0.2182, 0.7015], ["B", 0.0918, 0.7857, 0.9106], ["B", 0.9687, 0.8539, 0.6333], ["N", 0.3279, 0.2822, 0.8056], ["B", 0.9352, 0.8887, 0.7325], ["B", 0.3686, 0.4347, 0.7153], ["B", 0.7499, 0.4596, 0.9492], ["O", 0.3103, 0.6882, 0.9638], ["O", 0.6137, 0.7437, 0.8833], ["O", 0.0172, 0.5035, 0.6176], ["N", 0.2078, 0.5642, 0.8032], ["B", 0.1667, 0.1962, 0.9025], ["B", 0.3631, 0.3377, 0.8691], ["B", 0.6924, 0.6985, 0.8976], ["B", 0.3514, 0.0765, 0.7517], ["O", 0.7875, 0.4597, 0.9223], ["B", 0.2253, 0.7405, 0.9514], ["N", 0.0615, 0.7667, 0.8802], ["N", 0.8856, 0.9468, 0.7068], ["O", 0.2, 0.8336, 0.9673], ["N", 0.8346, 0.2083, 0.6218], ["N", 0.6669, 0.3216, 0.9641], ["N", 0.5022, 0.4631, 0.7015], ["B", 0.0271, 0.9759, 0.9337], ["B", 0.1003, 0.5525, 0.9145], ["B", 0.2588, 0.2633, 0.9534], ["O", 0.8875, 0.7238, 0.841], ["N", 0.177, 0.3278, 0.964], ["O", 0.6545, 0.8496, 0.6191], ["O", 0.8349, 0.1298, 0.9663], ["N", 0.7203, 0.6894, 0.6832], ["B", 0.3526, 0.6259, 0.792], ["N", 0.8579, 0.6701, 0.7884], ["B", 0.7904, 0.8178, 0.6926], ["N", 0.4921, 0.221, 0.6969], ["O", 0.9858, 0.4811, 0.897], ["B", 0.6112, 0.1669, 0.7706], ["B", 0.6165, 0.298, 0.6784], ["O", 0.037, 0.4637, 0.9666], ["B", 0.6072, 0.9318, 0.6328], ["O", 0.8276, 0.1468, 0.8299], ["N", 0.769, 0.5962, 0.9627], ["O", 0.7571, 0.4802, 0.8236], ["B", 0.4374, 0.072, 0.7061], ["B", 0.3828, 0.5445, 0.6313], ["B", 0.4333, 0.9013, 0.865], ["O", 0.1604, 0.434, 0.8478], ["O", 0.2892, 0.5008, 0.7182], ["O", 0.4335, 0.4251, 0.848], ["O", 0.1547, 0.2051, 0.6579], ["O", 0.507, 0.0547, 0.965], ["O", 0.9128, 0.5586, 0.7445], ["O", 0.7201, 0.7943, 0.7967], ["B", 0.5803, 0.6798, 0.803], ["B", 0.4194, 0.248, 0.9126], ["O", 0.7184, 0.1542, 0.8757], ["B", 0.774, 0.1593, 0.8069], ["O", 0.2895, 0.2514, 0.9241], ["O", 0.6764, 0.3171, 0.6192], ["O", 0.8472, 0.8476, 0.7547], ["O", 0.5273, 0.9858, 0.6189], ["B", 0.8092, 0.7686, 0.7801], ["N", 0.1531, 0.7002, 0.9241], ["B", 0.069, 0.5177, 0.6446], ["O", 0.7918, 0.979, 0.8679], ["O", 0.5112, 0.526, 0.9654], ["O", 0.3126, 0.4664, 0.6551], ["O", 0.1588, 0.4692, 0.9246], ["O", 0.7004, 0.8706, 0.9655], ["N", 0.1184, 0.5206, 0.7525], ["O", 0.8274, 0.7274, 0.8908], ["O", 0.1757, 0.8117, 0.619], ["O", 0.3668, 0.5992, 0.7634], ["B", 0.1541, 0.7273, 0.8636], ["O", 0.5414, 0.8784, 0.8566], ["O", 0.3402, 0.6355, 0.6189], ["O", 0.4736, 0.7205, 0.8062], ["B", 0.6395, 0.5925, 0.9494], ["O", 0.0982, 0.6191, 0.8441], ["O", 0.3162, 0.1959, 0.9687], ["O", 0.5048, 0.0023, 0.6944], ["O", 0.0622, 0.8734, 0.928], ["B", 0.1239, 0.4193, 0.9513], ["B", 0.1056, 0.3116, 0.8639], ["B", 0.8264, 0.1272, 0.8622], ["N", 0.0279, 0.9994, 0.6222], ["O", 0.7788, 0.454, 0.8729], ["B", 0.7202, 0.3964, 0.8469], ["B", 0.7266, 0.2443, 0.6355], ["B", 0.9133, 0.0876, 0.7039], ["B", 0.1603, 0.1269, 0.6345], ["B", 0.2573, 0.538, 0.7445], ["O", 0.1552, 0.7551, 0.7059], ["N", 0.9648, 0.9888, 0.9612], ["O", 0.4827, 0.5168, 0.6191], ["N", 0.111, 0.6449, 0.6599], ["B", 0.1813, 0.3461, 0.6565], ["N", 0.6722, 0.2108, 0.6643], ["B", 0.635, 0.537, 0.6861], ["O", 0.9759, 0.5333, 0.7912], ["O", 0.0498, 0.8726, 0.7291], ["B", 0.5554, 0.1868, 0.9516]]}, "definitions": "The barrier for holes is the channel's valence edge less the insulator's, and that for electrons is the insulator's conduction edge less the channel's. By our own rule, the glass's valence edge passes over one filled level for every 20 anions, which in oxides usually puts it 0.2 to 0.7 eV under the highest, and with nitrogen can put it further. Its conduction edge passes over up to as many empty levels that are spread over fewer than ten atoms.", "run_times": ["r²SCAN and HSE06 on the channel's crystal (8 atoms): 8 s on 16 vCPUs (Intel Xeon).", "melt, quench and vibrations of the glass with PET-MAD, 6 runs (136 atoms): 3,403 to 3,578 s each on 4 vCPUs (AMD EPYC).", "r²SCAN relaxation of the glass in the DFT code, 6 runs (136 atoms): 225 to 454 s each on 16 vCPUs (AMD EPYC).", "levels of the glass in the DFT code, once with HSE06 and twice with dielectric-dependent PBE0, 6 runs (136 atoms): 219 to 426 s each on 16 vCPUs (AMD EPYC, Intel Xeon).", "melt and quench of the insulator on the channel with PET-MAD, 10 runs (312 atoms): 802 to 2,754 s each on 16 vCPUs (AMD EPYC, Intel Xeon).", "r²SCAN relaxation of the stack in the DFT code, 10 runs (408 atoms): 180 to 572 s each on 16 vCPUs (Intel Xeon)."]}